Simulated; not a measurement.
{"formula": "La3ScIn12", "space_group": "P4/mmm", "property": "orbital make-up of the electronic states", "method": {"name": "r²SCAN, with Löwdin's projections of the states", "program": "our DFT code", "known_error": "In our tests on 61 crystals, our DFT code and VASP agreed within 0.05 eV on a centre and 1 point on a share nine times in ten, but another choice of orbitals often changes a share by 10 to 60% of itself, and typically moves a centre by 0.1 eV, or by 0.3 for an early metal's d and 0.7 for a metal's p."}, "notes": ["Our DFT code projects the states on free atoms' orbitals, made orthogonal by Löwdin's method, and our own script averages over energy, so counts and shares are approximate.", "A shell's centre is the mean energy of the middle 80% of its filled states, over all its element's atoms, and its marks are the means around their 10% and 90% points. Its count includes its share of the bonds, so a formally empty shell has one too.", "Energies are from the Fermi level, and states are counted down to −12 eV, or −17 for La 5d, Sc 3d, In 5s and In 5p. A shell may have gaps between its marks, so its centre is a mean and needn't be a level. Weight in a distant band can pull a mark far out, and the centre too.", "Densities of states are of both spins, and are converged to about 5%, except beside narrow peaks and in dips. Those at the Fermi level are averaged over about 0.1 eV, so beside a steep edge they take in its tail.", "The rest of the states lies in shells that aren't named, such as most elements' outer s, or in no orbital, as between the atoms. Most metals' empty p shells aren't projected on, so their neighbours' counts and shares take in part of that weight.", "The d shells of La and Sc are wide enough to take in part of the neighbours' states, so their weight in the filled states and at the Fermi level can be too high.", "The f shell of La is empty in the free atom, so its count is mixed in from other states, and its weight in the filled states and at the Fermi level depends much on the projection.", "These states are calculated without spin–orbit coupling, which would split In 5p."], "structure": {"cell": {"a": 4.717, "c": 18.721}, "sites": [["La", "1a", 0, 0, 0], ["La", "2g", 0, 0, 0.2589], ["Sc", "1b", 0, 0, 0.5], ["In", "1c", 0.5, 0.5, 0], ["In", "1d", 0.5, 0.5, 0.5], ["In", "2h", 0.5, 0.5, 0.253], ["In", "4i", 0, 0.5, 0.1291], ["In", "4i", 0, 0.5, 0.3864]], "relaxed_in": "r²SCAN", "starting_structure": "a calculated one from the Alexandria database"}, "values": {"filled_shells": {"La 5d": {"electrons_per_atom": 2.5, "centre_eV": -2.09, "lower_mark_eV": -5.6, "upper_mark_eV": -0.4}, "La 4f": {"electrons_per_atom": 0.1, "centre_eV": -1.13, "lower_mark_eV": -3.8, "upper_mark_eV": -0.1}, "Sc 3d": {"electrons_per_atom": 1.9, "centre_eV": -1.55, "lower_mark_eV": -5.0, "upper_mark_eV": -0.2}, "In 5s": {"electrons_per_atom": 1.2, "centre_eV": -5.19, "lower_mark_eV": -7.9, "upper_mark_eV": -2.0}, "In 5p": {"electrons_per_atom": 1.8, "centre_eV": -2.71, "lower_mark_eV": -6.8, "upper_mark_eV": -0.6}}, "states_at_the_fermi_level_per_eV_per_atom": 0.52, "mean_states_per_eV_per_atom_in_ranges_from_the_fermi_level": {"−1.5 to 0 eV": 0.6, "−0.3 to 0 eV": 0.54, "0 to 0.3 eV": 0.42, "0 to 1.5 eV": 0.54}, "shares_at_the_fermi_level_percent": {"In 5p": 44, "La 5d": 22, "In 5s": 15, "Sc 3d": 10, "La 4f": 5, "the rest": 3}, "states_at_the_fermi_level_per_eV_per_atom_of_its_element": {"La 5d": 0.61, "La 4f": 0.15, "Sc 3d": 0.88, "In 5s": 0.11, "In 5p": 0.31}}, "ground_state": {"method": "r²SCAN", "program": "our DFT code", "energy_above_hull_meV_per_atom": 11, "magnetic_order": "none"}, "notes_on_the_results": {"notes": ["Within 1.5 eV of the Fermi level the density of states, per eV and atom and averaged over about 0.1 eV, is highest (0.90) at the upper end of that range. Within 1.5 eV of the Fermi level it is lowest (0.38) at +0.20 eV."]}, "run_times": {"this_property": ["Our DFT code, r²SCAN single point with density of states (16 atoms, 192 k-points, 784-point k-mesh for the density of states): 33 s on 16 vCPUs (AMD EPYC)."]}}